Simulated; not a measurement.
{"formula": "Pr2Cr3Co14", "space_group": "R-3m", "property": "magnetic ground state among collinear orders", "method": {"name": "r²SCAN", "program": "our DFT code", "known_error": "On metals of V to Ni other than oxides and halides in our tests, it told rightly whether a magnet has a net moment or is an antiferromagnet in 82 of 96, made strong magnets' net moments 14% too large on average, and gave moments to 13 of 22 that have no magnetic order. Its competing phases and elements may have used any of our builds. Put on one zero, their energies agreed within 0.13 meV per atom in nine of ten, but about one magnetic run in fifty ended in another state."}, "notes": ["The moments are spins alone, and a site's is that within a sphere whose radius is about 0.4 of its atom's shortest bond.", "A label such as Co1 counts that element's sites, in the structure's order.", "Moments that are too large can reverse the polarisation's sign, as they do in iron.", "Pr is calculated as trivalent, with its 4f electrons held in the core, so their moment and levels are left out. Its PAW file is pslibrary's, regenerated with an added f projector that was set by agreement with VASP.", "r²SCAN puts the magnetic metals Cr, Fe and Co too low in energy beside many of their compounds, so one that has been made can seem unstable, most of all where that element is among its competing phases.", "In our tests r²SCAN made most magnetic metals' net moments too large, a few by over half. A weak moment can be several times too large, and even a large one may not be real."], "caution": "Some of these results are doubtful; see the notes after them.", "structure": {"cell": {"a": 8.452, "c": 12.436}, "sites": [["Pr", "6c", 0, 0, 0.3392], ["Cr", "9d", 0.5, 0, 0.5], ["Co", "6c", 0, 0, 0.0914], ["Co", "18f", 0.2842, 0, 0], ["Co", "18h", 0.1679, 0.8321, 0.1697]], "relaxed_in": "r²SCAN", "starting_structure": "a calculated one from the Materials Project"}, "values": {"magnetic_order_without_4f_moments": "ferrimagnetic", "kind_of_order_is_decided_in_this_method": false, "net_moment_without_4f_moments_μB_per_formula_unit": 23.41, "magnetisation_without_4f_moments_T": 1.06, "site_moments_without_4f_moments_μB": {"Pr": -0.19, "Cr": [1.89, -2.54], "Co1": 1.79, "Co2": [1.8, 1.75], "Co3": [1.84, 1.78]}, "spin_polarisation_at_fermi_level_percent_without_4f_moments": -43, "list_of_orders": [{"order": "the ground state's order (spins opposed in none of the Co1–Co1 pairs at 2.23 Å, 1/3 of the Co2–Cr pairs at 2.41 Å, none of the Co2–Co3 pairs at 2.45 Å and none of the Co1–Co3 pairs at 2.59 Å)", "energy_meV_per_magnetic_atom": -1.6}, {"order": "Co opposed to Cr (spins opposed in none of the Co1–Co1 pairs at 2.23 Å, all of the Co2–Cr pairs at 2.41 Å, none of the Co2–Co3 pairs at 2.45 Å and none of the Co1–Co3 pairs at 2.59 Å)", "energy_meV_per_magnetic_atom": 0}, {"order": "parallel spins (0.9 μB on Cr)", "energy_meV_per_magnetic_atom": 7.9}, {"order": "spins opposed in all of the Co1–Co1 pairs at 2.23 Å, 2/3 of the Co2–Cr pairs at 2.41 Å, half of the Co2–Co3 pairs at 2.45 Å and 1/3 of the Co1–Co3 pairs at 2.59 Å", "energy_meV_per_magnetic_atom": 68}]}, "ground_state": {"method": "r²SCAN", "program": "our DFT code", "energy_above_hull_meV_per_atom": 193}, "notes_on_the_results": {"notes": ["By their coarse meshes of k-points, the list's energies can be several meV off.", "The polarisation is averaged over about 0.1 eV, and is negative since it favours the minority spin.", "The magnetic order is undecided, since the lowest states are too close to rank with confidence. One of them has a net moment of 28.8 μB per formula unit, and the values are for another. Spins are parallel out to 2.40 Å, and opposed in 1/3 of the Co2–Cr pairs at 2.42 Å and in none of the Co3–Co3 pairs at 2.42 Å.", "This is the lowest state found from 79 collinear starts. The list's distances and energies, per Cr or Co atom, are from rougher runs with fewer k-points, on the structure to which parallel spins first relaxed. With the two compared states relaxed and with the full k-points, this state lies 0.6 meV per Cr or Co atom below parallel spins. The list leaves out further states, from +8.1 up.", "Parallel spins gain 10.6 meV per Cr or Co atom when they are relaxed from the opposed order's symmetrised structure and larger moments. That shifts atoms by up to 0.11 Å, and the gain includes any tilts or other moves that come with it. The comparison of the orders is with that state.", "In its magnetic order, a distortion shifts atoms by up to 0.05 Å, which is averaged out in the structure that is given."]}}